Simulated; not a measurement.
{"material": "amorphous Al₅₂Hf₄₈ oxide", "family": "amorphous high-κ oxides", "design": {"base": "Hf", "second": "Al", "second_percent": 52, "third": null, "third_percent": 0, "fourth": null, "fourth_percent": 0, "nitrogen": 0}, "nominal_atomic_percent": {"Al": 18.98, "Hf": 17.52, "O": 63.5}, "method": "One cell of this glass, which learned potentials quenched from the melt and DFT then relaxed. One cell's values scatter about the glass's. Springs kept the hot anions from pairing. So fast a quench leaves more disorder than a real glass has, and the composition may really crystallise or unmix. VASP then calculated the cells in r²SCAN+rVV10 at one k-point, without spin. A learned potential proposes how the ions follow a strain or a field, and directions in which it slides are pinned. That can leave one cell's modulus a fifth too high. The moduli are Voigt's averages, an upper bound. Neighbours are counted within 1.32 times the cation's usual distance to its three nearest anions, and their means are over the cations. The mean bond length averages each kind of bond's median. The formation energy is from the elements' crystals and molecules, with no correction. The electrons' responses are plain r²SCAN's. The spectrum is of independent electrons on a finer mesh, with the empty bands raised by HSE06's shift. Tauc's line is fitted where α is 30,000 to 200,000 per cm, and no gap is given where it ends well below the cells' lowest transitions. The index is at 633 nm, from ε∞ in a finite field, with that spectrum's dispersion.", "check_against_measurements": {"summary": "Against measurements on dense films and bulk glasses of oxides and oxynitrides, this method's mean error, and its root-mean-square error in a change, were: density 1% low and 5% (45 cases); Young's modulus 18% low and 21% (29 cases); index 1% high and 3% (34 cases); dielectric constant κ 3% low and 37% (76 cases); Tauc gap 13% low and 23% (31 cases, and 1 with no value). Over amorphous materials of all sorts, they were 1% high and 2% for 50 bond lengths, and 1% high and 13% for 53 coordination numbers. No formation energy or thermal conductivity was compared.", "properties": {"density": {"bar": "met", "least_change_taken_as_resolved": "12%"}, "Young's modulus": {"bar": "missed, with an error in a change of 21% (23% among films), against a bar of 11% and 64% for predicting no change", "least_change_taken_as_resolved": "26%"}, "refractive index": {"bar": "missed, with an error in a change of 4.1% among films, against a bar of 3.5% and 19% for predicting no change", "least_change_taken_as_resolved": "7%"}, "dielectric constant κ": {"bar": "missed, with an error in a change of 37% (45% among films), against a bar of 15% and 90% for predicting no change", "least_change_taken_as_resolved": "57%"}, "Tauc gap": {"bar": "missed, with an error in a change of 23%, against a bar of 9% and 39% for predicting no change", "least_change_taken_as_resolved": "26%"}, "mean bond length": {"bar": "missed, with an error in a change of 2.7% among films, against a bar of 2% and 22% for predicting no change", "least_change_taken_as_resolved": "4%"}, "mean coordination number": {"bar": "missed, with an error in a change of 13% (15% among films), against a bar of 10% and 69% for predicting no change", "least_change_taken_as_resolved": "17%"}}}, "atoms_in_the_cell": {"Al": 18, "Hf": 17, "O": 61}, "density_g_per_cm3": 6.914, "youngs_modulus_gpa": 150.852, "mean_coordination": 5.543, "mean_bond_length_angstrom": 1.982, "formation_energy_ev_per_atom": -3.487, "bulk_modulus_gpa": 149.605, "shear_modulus_gpa": 56.629, "failures": [], "structure_from_the_learned_potential": {"cubic_cell_side_angstrom": 10.275, "positions_angstrom": {"Al": [[5.252, 9.373, 4.69], [1.011, 0.976, 4.267], [5.019, 2.333, 6.772], [0.849, 10.091, 9.576], [2.379, 3.559, 2.773], [4.816, 3.116, 9.855], [5.006, 8.568, 1.852], [1.136, 6.214, 2.29], [9.165, 1.79, 9.054], [3.796, 0.304, 0.036], [0.532, 3.952, 4.659], [6.482, 1.144, 3.045], [3.513, 0.624, 3.067], [4.088, 10.12, 7.408], [8.971, 6.269, 0.136], [8.367, 9.374, 4.415], [1.203, 1.671, 1.158], [7.164, 10.006, 7.616]], "Hf": [[1.58, 4.386, 9.737], [1.459, 2.401, 7.262], [2.858, 7.84, 4.882], [2.507, 7.664, 9.651], [6.316, 7.355, 9.418], [4.322, 5.623, 1.167], [0.037, 9.343, 6.711], [5.488, 4.296, 4.422], [0.433, 8.98, 2.488], [7.648, 9.866, 0.756], [0.273, 6.203, 7.26], [7.463, 6.924, 6.066], [7.415, 4.199, 7.939], [4.002, 5.219, 7.34], [7.882, 6.888, 2.707], [8.434, 2.109, 5.518], [7.468, 3.456, 1.343]], "O": [[5.814, 4.195, 0.625], [8.443, 10.175, 6.401], [2.385, 10.112, 4.181], [1.714, 7.594, 3.201], [0.394, 0.664, 8.032], [0.243, 1.515, 5.778], [8.356, 5.233, 1.589], [2.736, 3.732, 8.126], [1.105, 3.441, 1.265], [4.577, 6.281, 9.206], [5.698, 0.643, 7.165], [3.636, 6.221, 5.674], [1.266, 8.875, 0.643], [5.398, 3.464, 8.204], [3.946, 4.632, 2.945], [8.663, 5.324, 6.76], [9.178, 3.47, 4.339], [1.281, 4.947, 3.422], [4.186, 3.669, 5.861], [8.652, 9.013, 2.534], [6.753, 5.838, 4.218], [7.576, 5.749, 9.282], [8.144, 7.859, 0.212], [7.788, 0.793, 4.167], [3.806, 7.58, 0.95], [4.443, 8.246, 3.599], [3.84, 9.944, 1.652], [1.01, 8.62, 8.497], [6.645, 8.276, 7.692], [6.301, 3.002, 3.122], [9.927, 6.963, 1.77], [6.064, 5.619, 6.907], [2.219, 6.159, 8.255], [4.986, 0.787, 4.08], [7.519, 1.454, 1.571], [3.641, 9.331, 8.939], [2.16, 0.969, 10.078], [0.572, 0.76, 2.549], [7.927, 0.32, 9.082], [8.748, 7.38, 4.462], [9.934, 0.861, 0.213], [4.995, 1.458, 10.008], [1.719, 2.677, 4.234], [5.896, 9.075, 0.087], [4.097, 9.045, 6.044], [9.148, 7.739, 7.124], [8.525, 2.512, 7.482], [6.793, 8.698, 5.054], [1.214, 7.668, 6.08], [10.25, 5.764, 9.304], [10.196, 9.603, 4.57], [6.316, 9.694, 2.42], [8.1, 3.149, 9.764], [6.569, 3.004, 5.861], [0.849, 4.378, 6.344], [0.408, 2.972, 8.9], [2.942, 1.995, 2.161], [3.46, 4.021, 0.208], [2.065, 5.978, 0.806], [3.295, 1.389, 7.066], [6.03, 6.871, 1.692]]}}, "structure_relaxed_by_dft": {"cubic_cell_side_angstrom": 10.259, "positions_angstrom": {"Al": [[5.249, 9.353, 4.671], [1.01, 0.978, 4.262], [5.008, 2.322, 6.766], [0.852, 10.063, 9.557], [2.382, 3.561, 2.772], [4.807, 3.112, 9.848], [5.003, 8.559, 1.835], [1.13, 6.207, 2.281], [9.135, 1.801, 9.056], [3.803, 0.289, 0.025], [0.528, 3.949, 4.656], [6.475, 1.15, 3.04], [3.506, 0.629, 3.061], [4.086, 10.093, 7.389], [8.949, 6.272, 0.138], [8.362, 9.365, 4.42], [1.216, 1.663, 1.159], [7.156, 9.984, 7.598]], "Hf": [[1.571, 4.363, 9.725], [1.454, 2.392, 7.25], [2.87, 7.801, 4.866], [2.489, 7.635, 9.64], [6.293, 7.348, 9.424], [4.318, 5.613, 1.16], [0.043, 9.317, 6.697], [5.466, 4.313, 4.445], [0.438, 8.968, 2.496], [7.646, 9.865, 0.753], [0.273, 6.205, 7.262], [7.447, 6.909, 6.06], [7.405, 4.189, 7.936], [3.988, 5.195, 7.338], [7.869, 6.898, 2.713], [8.415, 2.114, 5.506], [7.46, 3.462, 1.373]], "O": [[5.809, 4.187, 0.632], [8.433, 10.158, 6.379], [2.382, 10.094, 4.174], [1.719, 7.576, 3.197], [0.432, 0.642, 7.999], [0.226, 1.545, 5.757], [8.331, 5.247, 1.591], [2.733, 3.704, 8.129], [1.086, 3.432, 1.265], [4.567, 6.245, 9.195], [5.692, 0.639, 7.144], [3.656, 6.18, 5.637], [1.282, 8.869, 0.649], [5.38, 3.466, 8.194], [3.937, 4.635, 2.95], [8.647, 5.316, 6.762], [9.153, 3.48, 4.316], [1.269, 4.937, 3.407], [4.167, 3.646, 5.86], [8.645, 9.009, 2.532], [6.736, 5.853, 4.209], [7.558, 5.75, 9.275], [8.133, 7.867, 0.202], [7.784, 0.796, 4.156], [3.803, 7.573, 0.938], [4.445, 8.225, 3.579], [3.84, 9.938, 1.649], [0.973, 8.566, 8.5], [6.631, 8.261, 7.683], [6.28, 3.009, 3.13], [9.913, 6.967, 1.763], [6.048, 5.596, 6.877], [2.214, 6.134, 8.232], [4.979, 0.782, 4.074], [7.517, 1.46, 1.574], [3.617, 9.307, 8.915], [2.163, 0.96, 10.062], [0.571, 0.764, 2.544], [7.912, 0.328, 9.06], [8.759, 7.379, 4.466], [9.915, 0.844, 0.205], [4.996, 1.45, 9.976], [1.719, 2.678, 4.231], [5.878, 9.083, 0.082], [4.096, 9.017, 6.027], [9.13, 7.729, 7.118], [8.513, 2.504, 7.476], [6.787, 8.677, 5.036], [1.235, 7.671, 6.078], [10.236, 5.755, 9.303], [10.191, 9.598, 4.564], [6.315, 9.679, 2.417], [8.079, 3.153, 9.764], [6.557, 3.01, 5.859], [0.853, 4.386, 6.338], [0.395, 2.955, 8.887], [2.938, 1.999, 2.155], [3.447, 4.002, 0.225], [2.061, 5.965, 0.804], [3.288, 1.373, 7.047], [6.028, 6.871, 1.656]]}}, "run_times": ["melt and quench on the learned potential PET-MAD-S 1.6, 6 runs (96 to 104 atoms): 3,528 to 4,464 s each on 4 vCPUs (Intel Xeon).", "r²SCAN+rVV10 relaxation in VASP, 6 runs (96 to 104 atoms): 186 to 567 s each on 16 vCPUs (AMD EPYC, Intel Xeon).", "r²SCAN response to a field in VASP, 4 runs (96 to 104 atoms): 713 to 1,488 s each on 16 vCPUs (AMD EPYC, Intel Xeon).", "r²SCAN+rVV10 force constants in VASP, 4 runs (96 to 104 atoms): 436 to 509 s each on 16 vCPUs (Intel Xeon).", "r²SCAN+rVV10 elastic constants in VASP, 6 runs (96 to 104 atoms): 634 to 1,159 s each on 16 vCPUs (AMD EPYC, Intel Xeon).", "HSE06 levels in VASP, 4 runs (96 to 104 atoms): 112 to 188 s each on 16 vCPUs (AMD EPYC, Intel Xeon).", "r²SCAN optical spectrum in VASP, 4 runs (96 to 104 atoms): 431 to 825 s each on 16 vCPUs (AMD EPYC, Intel Xeon)."]}